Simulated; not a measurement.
{"formula": "Sb3Te", "space_group": "Pmm2", "property": "electric field gradients and quadrupole couplings", "method": {"name": "r²SCAN+rVV10", "program": "dft", "known_error": "In our tests on 74 crystals, 83 quadrupole couplings of various elements lay typically 10% from the measured ones, and within 25% four times in five, though small ones can be far off."}, "notes": ["The gradients are for atoms at rest. Vzz is the tensor's principal value of largest size. A coupling is the size of eQVzz/h, for the isotope's tabulated quadrupole moment Q (Stone, IAEA, INDC(NDS)-0833, 2021). A site's number counts its element's sites in the structure's order.", "Spin–orbit coupling is left out, which can move the gradients at and beside Sb and Te. In our tests it moved some heavy elements' by next to nothing, and Bi's in Bi₂Se₃ by over half."], "caution": "Some of these results are doubtful; see the notes after them.", "values": {"sites": {"Sb1": {"Vzz_1e21_V_per_m2": -1.27, "asymmetry": 0.89, "Vzz_axis": "along c", "isotope": "121Sb", "quadrupole_coupling_size_MHz": 16.7, "highest_NQR_line_MHz": 4.49}, "Sb2": {"Vzz_1e21_V_per_m2": -8.88, "asymmetry": 0.79, "Vzz_axis": "along b (towards a neighbouring Sb)", "isotope": "121Sb", "quadrupole_coupling_size_MHz": 117, "highest_NQR_line_MHz": 31.9}, "Sb3": {"Vzz_1e21_V_per_m2": 10.8, "asymmetry": 0.06, "Vzz_axis": "along b (towards a neighbouring Te)", "isotope": "121Sb", "quadrupole_coupling_size_MHz": 142, "highest_NQR_line_MHz": 42.6}, "Te": {"Vzz_1e21_V_per_m2": -6.79, "asymmetry": 0.77}}}, "structure": {"cell": {"a": 4.227, "b": 6.231, "c": 4.609}, "sites": [["Sb", "1a", 0, 0, 0], ["Sb", "1b", 0, 0.5, 0.0289], ["Sb", "1c", 0.5, 0, 0.563], ["Te", "1d", 0.5, 0.5, 0.5304]], "relaxed_in": "r²SCAN+rVV10", "starting_structure": "a calculated one from the Alexandria database"}, "ground_state": {"method": "r²SCAN+rVV10", "program": "dft", "energy_above_hull_meV_per_atom": 86, "magnetic_order": "none"}, "notes_on_the_results": {"notes": ["At Sb1, a coarser mesh of k-points changes the gradient by 9%.", "At Sb2, a coarser mesh of k-points changes the gradient by 5%.", "At Sb3, a coarser mesh of k-points changes the gradient by 9%.", "By Löwdin's projections, Sb1's p orbital along the axis of Vzz holds 1.08 electrons, and the two across it 1.06 each on average; Sb2's p orbital along the axis of Vzz holds 1.07 electrons, and the two across it 1.01 each on average; Sb3's p orbital along the axis of Vzz holds 1.00 electrons, and the two across it 1.06 each on average. These counts move charge from anions to cations, so they compare only between sites with like neighbours, and to about 0.03 electron. In our tests an imbalance of under 0.2 electron followed the gradient poorly.", "At Te, a coarser mesh of k-points may change the gradient by up to a quarter, or by 0.04 × 10²¹ V/m² where it is small.", "Where the asymmetry is near 1, Vzz's sign and axis say little."]}, "run_times": {"this_property": ["r²SCAN+rVV10 single point with electric field gradients, 2 runs (4 atoms): 20 s (3,276 k-points) and 31 s (8,398 k-points) on 16 vCPUs (AMD EPYC).", "r²SCAN+rVV10 single point (4 atoms, 1,728 k-points): 16 s on 16 vCPUs (AMD EPYC).", "Together these used 18 vCPU-minutes."]}}